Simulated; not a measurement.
{"formula": "GeSi", "space_group": "F-43m", "property": "point defect", "of": {"defect": "interstitial Cr"}, "method": {"name": "HSE06 supercell at one k-point, with the atoms relaxed from where r²SCAN left them after a search in PBEsol, and corrected for its size, with r²SCAN's changes of energy in a larger supercell of 128 atoms", "program": "VASP 6.6.1, with our DFT code for the band gap and the permittivities, and pydefect 0.10.1 for the correction", "known_error": "Twelve levels of V to Ni in five semiconductors, none an oxide or halide, lay 0.2 eV too near the valence band on average and up to 0.75; those tests had no larger supercell and no relaxation in the hybrid. This method failed a later check on impurities of many sorts, though it would have passed without the cases in Ge. It missed 11 of 52 measured levels, and we allowed at most a fifth. With each missed one put at a band edge, it was off by 17% of the gap on average, and a guess of mid-gap by 24%. That leaves out 54 more, which it hadn't settled or hadn't been run for. Of the 33 in hosts other than Ge it missed 2, and was off by 9%, against that guess's 24%."}, "notes": ["Where Cr has a partly filled d or f shell, its levels are less sure, since its starting structures and spins come from semilocal functionals, and a hybrid too can misplace such a shell.", "Only its likeliest places were calculated, so a lower one may have been missed. Only the nearest neighbours are listed, so longer bonds may be left out."], "caution": "Some of these results are doubtful; see the notes after them.", "values": {"host_band_gap_eV": 1.1, "stable_charges": [1, 0], "further_charges_may_be_stable": true, "transition_levels": [{"charges": "+1/0", "above_valence_band_eV": null, "below_conduction_band_eV": null}]}, "structure": {"cell": {"a": 5.545}, "sites": [["Ge", "4a", 0, 0, 0], ["Si", "4c", 0.25, 0.25, 0.25]], "relaxed_in": "r²SCAN", "starting_structure": "a calculated one from the Materials Project"}, "ground_state": {"method": "r²SCAN", "program": "our DFT code", "energy_above_hull_meV_per_atom": 13, "magnetic_order": "none"}, "notes_on_the_results": {"notes": ["Charges from +4 to −2 were calculated, in a supercell of 54 atoms whose images lie 11.8 Å apart. There, at one mean-value k-point, away from Γ, VASP relaxed 39 defect structures with PBEsol, and then, with r²SCAN, the best at each charge that the defect held. A relaxation stops, often at its first step in the second functional, once it is predicted to gain under 4 meV more in the first or 8 meV in the second, and that gain is counted. One that runs out of steps may have up to 50 meV left. The size correction (after Kumagai and Oba) uses a static permittivity of 13.0.", "VASP then relaxed the perfect cell and five of the defect's structures in HSE06, on the same lattice. The perfect cell's atoms hardly moved. The valence-band top is the perfect cell's highest level, moved by r²SCAN's step from its k-point to the true top, and the gap of 1.1 eV is HSE06's by our DFT code.", "With r²SCAN, VASP also relaxed the states that are stable or nearly so in a larger supercell, of 128 atoms whose images lie 15.7 Å apart, and corrected them likewise. That changed their energies by −0.02 eV at +1, −0.01 eV at 0 and −0.08 eV at −1. HSE06 wasn't run in that cell, and its energies at those charges are given the same changes.", "As the Fermi level rises through the gap, the defect's charge goes from +1 to 0. (+1/0) isn't settled: at a charge of 0, a further electron may well be held like the one before it, but this method can't show by how much. It isn't known whether the defect can turn negative.", "Counting from the valence-band top, the study from r²SCAN's energies, in the same gap, has (+1/0) at 1.00 eV.", "At a charge of +1, with five unpaired electrons and 93% of the atoms' spin on one Cr, it has 4 Si at 2.50 Å and 6 Ge at 2.80 to 2.84 Å.", "The defect's own relaxation in HSE06 gained 0.02 eV at +2, 0.01 eV at +1, 0.05 eV at 0, 0.03 eV at −1 and 0.04 eV at −2.", "These further numbers aren't settled. By HSE06's own states, at +2, +1, 0, −1 and −2, (+1/0) lies 0.14 eV inside the conduction band. The energy of so spread an electron depends on the cell. At its one k-point, the perfect crystal's lowest empty level lies 0.55 eV above the conduction-band bottom, and the electron gains up to 0.11 eV by exchange with itself.", "Another form of this crystal is 5 meV per atom lower, so this one may be unstable to a distortion that this supercell can't hold.", "The functionals r²SCAN, HSE06 and DD-RSH-CAM agree that this defect can turn positive (a donor level), and that it is stable at a charge of +1 and 0. A level counts here however deep it is, and needn't dope the crystal. Further charges may be stable in HSE06 and DD-RSH-CAM. No level has a value in two of them. These results aren't independent: each hybrid starts from r²SCAN's structures and spins and tries no other charge, and r²SCAN takes HSE06's band edges.", "Across a series of dopants between the atoms in this crystal, r²SCAN and HSE06 agree on the trend of the levels that both give as values. Among 7 dopants, 25 pairs of those levels have the same charges and lie at least 5% of the gap apart in some functional, and both put 25 of these pairs in the same order. That leaves out any level that one of them doesn't settle, on which they may agree less. On whether a dopant can turn positive, negative, both or neither anywhere in the gap, they agree for 14 of the 14 whose stable charges both give. DD-RSH-CAM has too few of those levels to be compared.", "The remaining notes are on the crystal's structure and ground state.", "At its size, the gap in r²SCAN is typically 20 to 40% too narrow, by our tests, and can be under half the real one."]}, "run_times": {"this_property": ["Our DFT code, r²SCAN single point (2 atoms, 6×6×6 k-mesh): 2 s on 4 vCPUs (AMD EPYC 9R05).", "Our DFT code, HSE06 single point with band energies (2 atoms, 7×7×7 k-mesh, bands at 3 k-points): 6 s on 16 vCPUs (AMD EPYC).", "Our DFT code, r²SCAN single point with band energies (2 atoms, 432 k-points, bands at 4 k-points): 3 s on 4 vCPUs (Intel Xeon 6975P-C).", "Our DFT code, r²SCAN DFPT Γ-point phonons, permittivity and Born charges with their ground state (2 atoms, 7×7×7 k-mesh, 10×10×10 k-mesh for the density and further k-points of its own for the field's response): 12 s on 4 vCPUs (Intel Xeon 6975P-C).", "pydefect, finite-size charge corrections, 47 runs: 2 to 3 s each on 4 vCPUs, summing to 1.9 min.", "Its runs, timed or not, include those on the perfect crystal, and the semilocal search for the defect's structures."]}}